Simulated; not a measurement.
{"formula": "AgAuTe2", "space_group": "Immm", "property": "Bader charges", "method": {"name": "r²SCAN+rVV10, with Bader's analysis of the density", "program": "our DFT code", "known_error": "In our tests on over 100 crystals, our DFT code's and VASP's mean charges of an element differed by 0.01 e in the median, and by about 0.3 e at most, in perchlorates, where our DFT code's match a calculation with all the electrons."}, "notes": ["A Bader charge is not an oxidation state: in a salt it's usually smaller, and in an alloy it also counts how the atoms share the space.", "Our own script averages the atoms' charges, and gives any maximum of the density on a bond between two like atoms of a non-metal or metalloid to those atoms.", "Electrons between the atoms, as in an electride, count as an atom's unless the density has a maximum there.", "The values leave out spin–orbit coupling."], "structure": {"cell": {"a": 4.061, "b": 4.399, "c": 11.819}, "sites": [["Ag", "2a", 0, 0, 0], ["Au", "2c", 0.5, 0.5, 0], ["Te", "4j", 0.5, 0, 0.3438]], "relaxed_in": "r²SCAN+rVV10", "starting_structure": "a calculated one from the Alexandria database"}, "values": {"mean_charges_e": {"Ag": 0.23, "Au": -0.27, "Te": 0.02}, "mean_basin_volumes_Å3": {"Ag": 19.9, "Au": 22.9, "Te": 31.4}}, "ground_state": {"method": "r²SCAN+rVV10", "program": "our DFT code", "energy_above_hull_meV_per_atom": 52, "magnetic_order": "none"}, "run_times": {"this_property": ["Our DFT code, r²SCAN+rVV10 single point with Bader charges (4 atoms, 2,048 k-points): 9 s on 16 vCPUs (AMD EPYC)."]}}